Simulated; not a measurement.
{"material": "amorphous Zr₃₀Hf₂₅Si₂₅Mg₂₀ oxide", "family": "amorphous high-κ oxides", "design": {"base": "Zr", "second": "Si", "second_percent": 25, "third": "Mg", "third_percent": 20, "fourth": "Hf", "fourth_percent": 25, "nitrogen": 0}, "nominal_atomic_percent": {"Hf": 8.93, "Mg": 7.14, "O": 64.29, "Si": 8.93, "Zr": 10.71}, "method": "One cell of this glass, which learned potentials quenched from the melt and DFT then relaxed. One cell's values scatter about the glass's. Springs kept the hot anions from pairing. So fast a quench leaves more disorder than a real glass has, and the composition may really crystallise or unmix. VASP then calculated the cells in r²SCAN+rVV10 at one k-point, without spin. A cell counts as relaxed if no force is over 0.15 eV/Å. A learned potential proposes how the ions follow a strain or a field, and directions in which it slides are pinned. That can leave one cell's modulus a fifth too high. The moduli are Voigt's averages, an upper bound. Neighbours are counted within 1.32 times the cation's usual distance to its three nearest anions, and their means are over the cations. The mean bond length averages each kind of bond's median. The formation energy is from the elements' crystals and molecules, whose runs had their own cutoff and k-meshes, with no correction. The electrons' responses are plain r²SCAN's. The spectrum is of independent electrons on a finer mesh, with the empty bands raised by HSE06's shift. Tauc's line is fitted where α is 30,000 to 200,000 per cm, and no gap is given where it ends well below the cells' lowest transitions. The index is at 633 nm, from ε∞ in a finite field, with that spectrum's dispersion.", "check_against_measurements": {"summary": "Against measurements on dense films and bulk glasses of oxides and oxynitrides, this method's mean error, and its root-mean-square error in a change, were: density 1% low and 5% (45 cases); Young's modulus 18% low and 21% (29 cases); index 1% high and 3% (34 cases); dielectric constant κ 3% low and 37% (76 cases); Tauc gap 13% low and 23% (31 cases, and 1 with no value). Over amorphous materials of all sorts, they were 1% high and 2% for 50 bond lengths, and 1% high and 13% for 53 coordination numbers. No formation energy or thermal conductivity was compared.", "properties": {"density": {"bar": "met", "least_change_taken_as_resolved": "12%"}, "Young's modulus": {"bar": "missed, with an error in a change of 21% (23% among films), against a bar of 11% and 64% for predicting no change", "least_change_taken_as_resolved": "26%"}, "refractive index": {"bar": "missed, with an error in a change of 4.1% among films, against a bar of 3.5% and 19% for predicting no change", "least_change_taken_as_resolved": "7%"}, "dielectric constant κ": {"bar": "missed, with an error in a change of 37% (45% among films), against a bar of 15% and 90% for predicting no change", "least_change_taken_as_resolved": "57%"}, "Tauc gap": {"bar": "missed, with an error in a change of 23%, against a bar of 9% and 39% for predicting no change", "least_change_taken_as_resolved": "26%"}, "mean bond length": {"bar": "missed, with an error in a change of 2.7% among films, against a bar of 2% and 22% for predicting no change", "least_change_taken_as_resolved": "4%"}, "mean coordination number": {"bar": "missed, with an error in a change of 13% (15% among films), against a bar of 10% and 69% for predicting no change", "least_change_taken_as_resolved": "17%"}}}, "known_limit": "In the comparison with measurements, five of nine films with much La or Zr had a calculated κ of 1.6 to 1.8 times the measured one, though two of LaLuO₃ had a third too little. So a rise in κ that comes from adding either may not be real.", "atoms_in_the_cell": {"Hf": 9, "Mg": 7, "O": 65, "Si": 9, "Zr": 11}, "density_g_per_cm3": 5.352, "youngs_modulus_gpa": 116.564, "mean_coordination": 5.5, "mean_bond_length_angstrom": 2.015, "formation_energy_ev_per_atom": -3.379, "bulk_modulus_gpa": 92.199, "shear_modulus_gpa": 45.205, "failures": [], "structure_from_the_learned_potential": {"cubic_cell_side_angstrom": 10.832, "positions_angstrom": {"Hf": [[4.305, 7.633, 3.058], [4.454, 2.034, 8.357], [8.605, 9.448, 0.778], [10.61, 1.189, 0.153], [10.008, 9.87, 8.344], [6.95, 1.323, 0.59], [1.483, 9.061, 1.011], [8.656, 6.597, 2.318], [7.555, 0.682, 6.092]], "Mg": [[1.074, 6.67, 9.094], [5.324, 2.074, 3.058], [2.683, 3.861, 0.307], [3.159, 6.438, 5.941], [5.741, 8.101, 0.35], [9.945, 2.989, 5.781], [0.505, 5.981, 4.991]], "O": [[1.428, 5.481, 0.431], [1.972, 8.29, 10.053], [2.617, 3.199, 3.686], [6.138, 6.697, 4.264], [3.288, 1.163, 6.939], [9.813, 1.806, 2.065], [4.933, 1.123, 1.185], [7.598, 10.831, 2.05], [8.436, 2.348, 6.947], [5.23, 3.994, 4.063], [7.409, 9.503, 5.413], [5.132, 9.284, 7.122], [2.488, 10.813, 0.697], [1.014, 4.621, 8.737], [4.303, 0.161, 9.48], [7.845, 7.3, 0.505], [4.131, 4.013, 1.835], [5.765, 0.627, 4.376], [4.98, 6.37, 6.68], [10.6, 10.107, 1.119], [5.786, 0.896, 7.051], [10.134, 6.439, 9.783], [5.851, 3.601, 8.116], [7.034, 8.239, 8.266], [6.937, 3.331, 0.041], [8.534, 4.782, 9.039], [10.824, 7.436, 1.755], [3.347, 2.228, 10.193], [4.609, 8.464, 9.585], [3.304, 3.732, 7.824], [9.265, 6.463, 4.283], [6.268, 6.007, 9.692], [10.013, 4.916, 6.128], [8.058, 6.646, 6.743], [2.718, 10.758, 4.729], [9.47, 3.49, 3.776], [7.192, 2.426, 2.494], [9.661, 2.636, 9.804], [9.866, 5.117, 1.347], [3.465, 5.865, 3.915], [8.544, 1.175, 4.438], [4.135, 4.784, 10.242], [6.474, 1.36, 9.391], [7.495, 4.643, 5.152], [5.469, 9.005, 2.137], [0.891, 2.677, 6.955], [4.992, 6.621, 1.449], [0.957, 2.846, 0.867], [8.718, 0.535, 10.713], [0.327, 0.244, 9.303], [1.843, 5.043, 6.164], [0.874, 5.212, 3.106], [0.194, 8.063, 7.798], [2.984, 6.699, 8.35], [8.318, 8.533, 2.676], [7.128, 5.204, 2.495], [0.443, 1.849, 4.509], [2.613, 9.112, 7.596], [6.736, 9.785, 10.68], [2.594, 8.313, 2.396], [9.216, 8.787, 9.749], [1.608, 7.668, 5.547], [8.241, 10.602, 7.75], [4.901, 8.804, 4.679], [0.451, 10.113, 6.474]], "Si": [[1.725, 4.006, 7.385], [0.497, 5.902, 1.671], [8.655, 2.186, 3.171], [1.262, 8.676, 6.738], [3.183, 8.244, 8.908], [3.702, 4.344, 3.39], [8.7, 5.668, 5.623], [3.735, 0.8, 0.066], [6.465, 5.127, 4.012]], "Zr": [[4.428, 10.598, 5.715], [7.761, 2.959, 8.767], [8.215, 6.863, 9.235], [5.727, 4.934, 0.61], [10.357, 4.488, 10.158], [1.524, 0.951, 5.887], [6.142, 10.067, 8.771], [0.55, 3.089, 2.943], [6.757, 9.716, 3.449], [6.34, 7.851, 6.271], [4.767, 5.333, 8.43]]}}, "structure_relaxed_by_dft": {"cubic_cell_side_angstrom": 10.811, "positions_angstrom": {"Hf": [[4.3, 7.625, 3.052], [4.445, 2.027, 8.335], [8.601, 9.434, 0.782], [10.599, 1.194, 0.141], [9.984, 9.841, 8.326], [6.929, 1.314, 0.593], [1.461, 9.051, 1.013], [8.626, 6.575, 2.312], [7.534, 0.687, 6.07]], "Mg": [[1.092, 6.647, 9.117], [5.297, 2.055, 3.048], [2.679, 3.869, 0.288], [3.148, 6.428, 5.926], [5.738, 8.097, 0.356], [9.941, 2.982, 5.777], [0.511, 5.977, 4.982]], "O": [[1.441, 5.505, 0.421], [1.976, 8.287, 10.043], [2.596, 3.195, 3.673], [6.145, 6.689, 4.249], [3.277, 1.157, 6.921], [9.791, 1.816, 2.045], [4.908, 1.118, 1.18], [7.588, 0.005, 2.048], [8.421, 2.343, 6.91], [5.21, 3.98, 4.073], [7.387, 9.483, 5.424], [5.101, 9.257, 7.121], [2.447, 0.005, 0.701], [1.029, 4.605, 8.736], [4.282, 0.155, 9.464], [7.821, 7.271, 0.513], [4.131, 4.01, 1.83], [5.76, 0.633, 4.382], [4.965, 6.36, 6.657], [10.566, 10.107, 1.124], [5.771, 0.886, 7.043], [10.119, 6.414, 9.772], [5.842, 3.584, 8.092], [7.036, 8.235, 8.244], [6.953, 3.326, 0.04], [8.526, 4.757, 9.015], [10.795, 7.449, 1.734], [3.332, 2.236, 10.165], [4.611, 8.447, 9.57], [3.309, 3.722, 7.8], [9.238, 6.437, 4.276], [6.268, 5.992, 9.665], [10.006, 4.9, 6.127], [8.054, 6.631, 6.744], [2.707, 10.734, 4.708], [9.441, 3.479, 3.777], [7.163, 2.419, 2.49], [9.662, 2.612, 9.746], [9.855, 5.113, 1.354], [3.463, 5.863, 3.901], [8.525, 1.133, 4.404], [4.136, 4.781, 10.218], [6.449, 1.362, 9.381], [7.471, 4.625, 5.169], [5.469, 8.996, 2.134], [0.892, 2.667, 6.947], [5.0, 6.611, 1.452], [0.945, 2.872, 0.844], [8.701, 0.546, 10.693], [0.341, 0.214, 9.288], [1.843, 5.034, 6.149], [0.878, 5.225, 3.097], [0.188, 8.027, 7.797], [2.979, 6.692, 8.329], [8.311, 8.515, 2.677], [7.111, 5.167, 2.496], [0.435, 1.856, 4.5], [2.594, 9.107, 7.581], [6.729, 9.772, 10.663], [2.592, 8.3, 2.379], [9.211, 8.758, 9.742], [1.596, 7.653, 5.531], [8.222, 10.599, 7.743], [4.885, 8.782, 4.674], [0.423, 10.087, 6.46]], "Si": [[1.727, 3.996, 7.374], [0.505, 5.916, 1.661], [8.631, 2.171, 3.159], [1.242, 8.656, 6.727], [3.183, 8.239, 8.89], [3.69, 4.337, 3.384], [8.689, 5.646, 5.624], [3.707, 0.805, 0.064], [6.45, 5.105, 4.015]], "Zr": [[4.411, 10.572, 5.713], [7.751, 2.936, 8.744], [8.203, 6.841, 9.208], [5.734, 4.926, 0.608], [10.34, 4.462, 10.14], [1.511, 0.944, 5.872], [6.133, 10.053, 8.751], [0.536, 3.098, 2.927], [6.764, 9.697, 3.447], [6.329, 7.836, 6.267], [4.764, 5.32, 8.404]]}}, "run_times": ["melt and quench on the learned potential PET-MAD-S 1.6 (with VASP's single points, to correct its pressure), 6 runs (98 to 103 atoms): 5,741 to 18,118 s each on 4 vCPUs (AMD EPYC).", "r²SCAN+rVV10 relaxation in VASP, 6 runs (98 to 103 atoms): 280 to 866 s each on 16 vCPUs (AMD EPYC, Intel Xeon).", "r²SCAN response to a field in VASP, 4 runs (98 to 101 atoms): 1,260 to 2,669 s each on 16 vCPUs (AMD EPYC, Intel Xeon).", "r²SCAN+rVV10 force constants in VASP, 4 runs (98 to 101 atoms): 422 to 864 s each on 16 vCPUs (AMD EPYC).", "r²SCAN+rVV10 elastic constants in VASP, 6 runs (98 to 103 atoms): 694 to 1,711 s each on 16 vCPUs (AMD EPYC).", "HSE06 levels in VASP, 4 runs (98 to 101 atoms): 180 to 291 s each on 16 vCPUs (AMD EPYC).", "r²SCAN optical spectrum in VASP, 4 runs (98 to 101 atoms): 577 to 1,504 s each on 16 vCPUs (AMD EPYC)."]}